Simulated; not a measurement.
{"formula": "YPO4", "space_group": "I4_1/amd", "property": "an insulator's quasiparticle gap, with spin–orbit coupling", "method": {"name": "G₀W₀ with spin–orbit coupling, starting from the crystal as relaxed in r²SCAN", "program": "dft", "run_in": "G₀W₀ with spin–orbit coupling", "as_run": ["G₀W₀ from r²SCAN, by the DFT code, on the structure that r²SCAN relaxed in the DFT code, with the screening's full dependence on frequency and without phonons. Each band edge is then moved as spin–orbit coupling moves it in r²SCAN."], "by_quantity": ["band gap, least direct gap: G₀W₀ from r²SCAN, plus r²SCAN's shift by spin–orbit coupling"], "in_general": "One step of many-body perturbation theory corrects the band edges, usually r²SCAN's. With elements beyond Ni, each then moves as spin–orbit coupling moves it in r²SCAN. Excitons and phonons are left out. On 23 heavy-atom crystals it missed measured gaps by 0.2 eV on average and 0.9 at worst, mostly too wide. Beyond those, CsF's was 0.8 too narrow. Copper's filled d levels make gaps about 1 eV too narrow, probably partly because our basis is incomplete. The DFT code calculates the quasiparticle levels, and r²SCAN's with and without the coupling. Our own scripts extrapolate the first in plane waves and k-points, interpolate them onto the crystal's denser bands, and add the coupling's effect.", "caveats": ["Leaving out phonons usually makes such a gap too wide, but G₀W₀ itself can fall short here, and the two errors then partly cancel: against measured gaps with the phonons' narrowing removed, G₀W₀ from r²SCAN was 0.3 eV too narrow in MgO and 0.9 in LiF.", "No parameter was fitted to measurement, but r²SCAN is G₀W₀'s usual start here because it came nearest to measured gaps in tests, which may have included this crystal."]}, "notes": ["G₀W₀ from r²SCAN, by the DFT code, on the structure that r²SCAN relaxed in the DFT code, with the screening's full dependence on frequency and without phonons. Each band edge is then moved as spin–orbit coupling moves it in r²SCAN.", "Leaving out phonons usually makes such a gap too wide, but G₀W₀ itself can fall short here, and the two errors then partly cancel: against measured gaps with the phonons' narrowing removed, G₀W₀ from r²SCAN was 0.3 eV too narrow in MgO and 0.9 in LiF."], "caution": "Some of these results are doubtful; see the notes after them.", "structure": {"origin_choice": 2, "cell": {"a": 6.904, "c": 6.026}, "sites": [["Y", "4a", 0, 0.75, 0.125], ["P", "4b", 0, 0.25, 0.375], ["O", "16h", 0, 0.0754, 0.2157]], "relaxed_in": "r²SCAN", "starting_structure": "a measured one from the Crystallography Open Database"}, "values": {"band_gap_by_G₀W₀_plus_r²SCAN's_shift_by_spin–orbit_coupling_in_eV": 9.25, "least_direct_gap_by_G₀W₀_plus_r²SCAN's_shift_by_spin–orbit_coupling_in_eV": 9.29, "excess_of_the_least_direct_gap_over_the_band_gap_by_G₀W₀_plus_r²SCAN's_shift_by_spin–orbit_coupling_in_eV": 0.04}, "notes_on_the_results": {"notes": ["Band gap in G₀W₀, with spin–orbit coupling: 9.25 eV, indirect, from Γ to a point near k = (0.36, 0.36, 0). The least direct gap is 9.29 eV, at Γ. Other k-points, in another valley or along a flat band, lie so near an edge in energy that whether the gap is direct is too close to tell. Taken at face value, the conduction band is 0.04 eV higher at Γ than at a point near k = (0.36, 0.36, 0). Here k is in the reciprocal axes of the conventional cell. Without the coupling the band gap is 9.25 eV. The steps and the error that follow are of that gap.", "In r²SCAN, G₀W₀'s two edge states lie 6.59 eV apart. With bare exact exchange in place of r²SCAN's exchange and correlation they would lie 17.5 eV apart, so screening takes back 8.3 eV. The quasiparticles' weights Z are 0.80 at the top and 0.85 at the bottom.", "Convergence: 64 k-points, with the screening and the empty bands cut off at 100 eV, give an unconverged 8.76 eV. Extrapolating the mesh, from 32 and 64 points, changes that by 0.00 eV. Extrapolating the basis, by runs with harder PAW files and cutoffs of up to 260 eV on a coarser mesh, and by a remainder that is fitted to higher cutoffs in small cells, changes it by +0.49 eV. An edge lies between the mesh's points, where the correction is interpolated. The numerical error is about ±0.10 eV, mostly from the basis."], "on_the_method": {"caveats": ["An edge lies between the mesh's points, where the correction is interpolated. The numerical error is about ±0.10 eV, mostly from the basis."], "uncertainty_of_the_calculation": {"band gap": "0.1 eV"}}}, "run_times": {"this_calculation": ["G₀W₀@r²SCAN quasiparticle energies with their ground state, 6 runs (12 atoms): from 7 s (4 k-points, 366 bands, 100 eV screening cutoff) to 31 s (4 k-points, 1,407 bands, 260 eV screening cutoff) on 4 vCPUs, summing to 1.8 min.", "r²SCAN single point with band energies, 2 runs (12 atoms, 4×4×4 k-mesh): 4 s (bands at 10 k-points) and 4 s (bands at 3 k-points) on 4 vCPUs (AMD EPYC).", "r²SCAN+SOC single point with band energies (12 atoms, 4×4×4 k-mesh, with a search for the band edges over many further k-points): 12 s on 16 vCPUs (Intel Xeon).", "Together these used 11 vCPU-minutes."]}}